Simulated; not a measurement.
{"formula": "Fe5Rh", "space_group": "Cmmm", "property": "magnetic moments under pressure", "method": {"name": "r²SCAN, from cells of slightly less and more volume with the shape and atoms relaxed, at 0 K", "program": "dft", "known_error": "In our tests of r²SCAN on three strongly magnetic metals, the net moment's fall with pressure was within 12% of the measured one in two of them, but three times too small in YFe₂, and in 29 crystals whose d ln m/d ln V was 1 or more, another meta-GGA found no magnetic order in half, and typically differed by a factor of two in the rest."}, "notes": ["The remaining notes are on the crystal's structure and ground state.", "r²SCAN puts the magnetic metals Cr, Fe and Co too low in energy beside many of their compounds, so one that has been made can seem unstable, most of all where that element is among its competing phases.", "r²SCAN can give a metal moments that are too large, or that the real one lacks, and can choose the wrong order."], "caution": "The crystal's structure or ground state is in some doubt; see the notes after the results.", "values": {"log_moment_slope_with_log_volume": 0.47, "hydrostatic_bulk_modulus_GPa": 190}, "structure": {"cell": {"a": 4.137, "b": 12.27, "c": 2.912}, "sites": [["Fe", "2a", 0, 0, 0], ["Fe", "4i", 0, 0.329, 0], ["Fe", "4j", 0, 0.1676, 0.5], ["Rh", "2c", 0.5, 0, 0.5]], "relaxed_in": "r²SCAN", "starting_structure": "a calculated one from the Alexandria database"}, "ground_state": {"method": "r²SCAN", "program": "dft", "energy_above_hull_meV_per_atom": 3, "magnetic_order": "ferromagnetic"}, "notes_on_the_results": {"notes": ["With 2% less and more volume (steps of 0.02 in ln V), and the shape and atoms relaxed, in the same magnetic order, the pressure changes by +3.95 and −3.64 GPa, which is a bulk modulus of 190 GPa. Each 1% of volume changes a by 0.36%, b by 0.33% and c by 0.31%.", "The integral of the spin density's size, which is 2.75 μB per atom, changes by −0.98% when squeezed and by +0.92% when stretched, so d ln m/d ln V is 0.47. The net moment changes by −0.111 and +0.098 μB per formula unit.", "The remaining notes are on the crystal's structure and ground state.", "The ground state leaves out spin–orbit coupling, which is strong on Rh, and can change or remove the moments, and with them the order and any gap."]}, "run_times": {"this_property": ["r²SCAN relaxation in a fixed cell, 8 runs (6 atoms, 1,188 k-points, spin-polarised, 3 steps): 9 to 64 s each on 16 vCPUs, summing to 2.7 min."]}}